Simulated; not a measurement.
{"formula": "Sr2Pd4PtSn3", "space_group": "P-4m2", "property": "relaxed structure and formation energy", "method": {"name": "r²SCAN", "program": "our DFT code", "known_error": "On alloys and other crystals with few anions or none in our tests, it missed measured formation enthalpies by 0.05 eV per atom and volumes by 1.5% on average. Its competing phases and elements may have used any of our builds. Put on one zero, their energies agreed within 0.13 meV per atom in nine of ten, but about one magnetic run in fifty ended in another state."}, "notes": ["A learned potential took the relaxation's first steps, and DFT finished it. No distortion of lower symmetry was looked for, except any that an order of spins or orbitals brings, so the crystal may be unstable against one.", "The values with spin–orbit coupling rest on a further run, with no atom moved. All the others leave it out. In our tests on six compounds, our DFT code and VASP differed by 0.01 eV per atom on average in the coupling's effect on the formation energy.", "The hull is built from a list of measured and predicted phases of these elements, in the same method. Most of those were relaxed by a learned potential and then loosely by DFT, which in a few left the potential's cell as it was.", "In our tests the cohesive energies of 22 transition metals missed by 0.4 eV per atom on average, and a compound carries its elements' errors in proportion.", "The states at the Fermi level are averaged over about 0.1 eV.", "A label such as Pd1 counts that element's sites, in the structure's order.", "The formation energy is relative to fcc Sr (ferromagnetic in r²SCAN, unlike the real metal; the moments lower that metal by about 8 meV per Sr atom), fcc Pd (ferromagnetic in r²SCAN, unlike the real metal; the moments lower that metal by about 10 meV per Pd atom), fcc Pt and grey Sn.", "Our list of phases has no other structure of this formula, so none was compared.", "r²SCAN puts grey tin, the reference for Sn, about 0.1 eV per atom too far below white tin, the metal (against the real difference in Mehl et al., arXiv:2010.07168). So a metal's formation energy can be about 0.1 eV too high for each Sn atom, as our fit to measured intermetallics also finds, with a wide scatter. That changes its energy above the hull only where elemental Sn is a competing phase."], "structure": {"cell": {"a": 4.441, "c": 11.284}, "sites": [["Sr", "2g", 0, 0.5, 0.2632], ["Pd", "1a", 0, 0, 0], ["Pd", "1b", 0.5, 0.5, 0], ["Pd", "2g", 0, 0.5, 0.6399], ["Pt", "1c", 0.5, 0.5, 0.5], ["Sn", "1d", 0, 0, 0.5], ["Sn", "2g", 0, 0.5, 0.8723]], "relaxed_in": "r²SCAN", "before_relaxation": {"source": "a calculated one from the Alexandria database", "space_group": "P-4m2", "cell": {"a": 4.442, "c": 11.518}, "sites": [["Sr", "2g", 0, 0.5, 0.2645], ["Pd", "1a", 0, 0, 0], ["Pd", "1b", 0.5, 0.5, 0], ["Pd", "2g", 0, 0.5, 0.6413], ["Pt", "1c", 0.5, 0.5, 0.5], ["Sn", "1d", 0, 0, 0.5], ["Sn", "2g", 0, 0.5, 0.8707]]}}, "values": {"formation_energy_eV_per_atom": -0.676, "energy_above_hull_meV_per_atom": 80, "cohesive_energy_eV_per_atom": 4.22, "band_gap_eV": 0.0, "states_at_fermi_level_per_eV_per_atom": 0.52, "unenhanced_sommerfeld_coefficient_mJ_per_K2_per_mol_of_atoms": 1.22, "density_g_per_cm3": 8.6, "volume_Å3_per_atom": 22.26, "magnetic_order": "none", "formation_energy_with_spin_orbit_eV_per_atom": -0.665, "band_gap_with_spin_orbit_eV": 0.0, "states_at_fermi_level_with_spin_orbit_per_eV_per_atom": 0.54, "dimensions_of_bonding": 3, "is_polar": false, "nearest_neighbours_Å": {"Pd–Sn": 2.62, "Pd–Pt": 2.72, "Sr–Pd": 3.33}, "neighbours": {"Sr": "8 Pd (4 at 3.33 and 4 at 3.71 Å), 2 Pt at 3.47 Å and 6 Sn (2 at 3.47 and 4 at 3.49 Å)", "Pd1 and Pd2": "4 Sn at 2.65 Å, 4 Pd at 3.14 Å and 4 Sr at 3.71 Å", "Pd3": "3 Sn (1 at 2.62 and 2 at 2.72 Å), 2 Pt at 2.72 Å and 4 Sr at 3.33 Å", "Pt": "4 Pd at 2.72 Å, 4 Sn at 3.14 Å and 4 Sr at 3.47 Å [distorted cuboctahedron]", "Sn1": "4 Pd at 2.72 Å, 4 Pt at 3.14 Å and 4 Sr at 3.47 Å [distorted cuboctahedron]", "Sn2": "5 Pd (1 at 2.62 and 4 at 2.65 Å) and 4 Sr at 3.49 Å"}, "lowest_mixture_of_other_formulas": [{"formula": "SrPd4Sn2", "space_group": "I4/mcm", "share_of_atoms": 0.7, "formation_energy_eV_per_atom": -0.678, "structure_is_by_analogy": true}, {"formula": "SrPtSn", "space_group": "Pnma", "share_of_atoms": 0.3, "formation_energy_eV_per_atom": -0.934, "structure_is_from": "the Materials Project"}], "energy_above_that_mixture_meV_per_atom": 80}, "notes_on_the_results": {"notes": ["No lower state came from starting with parallel spins."]}, "run_times": {"relaxation_and_ground_state": ["The learned potential PET-MAD, first guess at the structure, which DFT may not use (10 atoms): 11 s on 4 vCPUs (AMD EPYC).", "Our DFT code, r²SCAN single point, 5 runs (10 atoms): from 15 s (144 k-points, light settings) to 32 s (384 k-points) on 4 vCPUs (AMD EPYC), summing to 2.0 min.", "Our DFT code, r²SCAN relaxation (10 atoms, 192 k-points, 5 steps): 12 s on 16 vCPUs (AMD EPYC).", "Our DFT code, r²SCAN single point with band energies (10 atoms, 196 k-points, bands at 121 k-points): 20 s on 16 vCPUs (AMD EPYC).", "Our DFT code, r²SCAN single point with density of states (10 atoms, 147 k-points, 1,176-point k-mesh for the density of states): 14 s on 16 vCPUs (AMD EPYC).", "Our DFT code, r²SCAN+SOC single point with density of states (10 atoms, 147 k-points, 1,176-point k-mesh for the density of states): 58 s on 16 vCPUs (AMD EPYC).", "Together these used 37 vCPU-minutes."]}}